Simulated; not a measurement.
{"formula": "RbIn5S8", "space_group": "C2/m", "property": "refractive index and optical absorption", "method": {"name": "r²SCAN by independent particles, moved to HSE06's gap, without excitons, local fields, phonons or spin–orbit coupling", "program": "dft", "known_error": "In our tests on 54 crystals with direct gaps over 1.2 eV, it missed the refractive index measured below the gap by 3% on average, while Abbe numbers were about a quarter too high, and absorption near the edge was often only half the measured."}, "notes": ["The onsets share the error of HSE06's gap. In our tests on 150 semiconductors to which it gave 1 to 4 eV, HSE06 missed the measured gap by 0.3 eV on average, and was up to about 1 eV too narrow in ionic ones.", "The remaining notes are on the crystal's structure and ground state.", "The gap in r²SCAN is typically 20 to 30% too narrow, by our tests."], "structure": {"cell": {"a": 19.122, "b": 3.883, "c": 9.346, "beta": 103.11}, "sites": [["Rb", "2a", 0, 0, 0], ["In", "2d", 0, 0.5, 0.5], ["In", "4i", 0.1484, 0, 0.4224], ["In", "4i", 0.2111, 0, 0.8389], ["S", "4i", 0.0837, 0, 0.6313], ["S", "4i", 0.2634, 0, 0.3469], ["S", "4i", 0.3345, 0, 0.0209], ["S", "4i", 0.4264, 0, 0.705]], "relaxed_in": "r²SCAN", "starting_structure": "a calculated one from the Materials Project"}, "values": {"refractive_index_at_long_wavelengths": 2.5, "electronic_permittivity": 6.23, "refractive_index_at_589_nm": 2.69, "refractive_index_at_589_nm_by_polarisation": {"at 47° from a": 2.67, "along b": 2.68, "at 34° from c": 2.73}, "birefringence_at_long_wavelengths": 0.038, "birefringence_at_589_nm": 0.059, "abbe_number": null, "onset_of_direct_absorption_at_1_per_μm_eV": 2.7, "onset_above_band_gap_eV": 0.37, "onset_of_direct_absorption_at_10_per_μm_eV": 3.02, "direct_absorption_at_589_nm_per_μm": 0, "efficiency_of_an_ideal_solar_cell_0.5_μm_thick_by_direct_absorption_percent": 7.6}, "ground_state": {"method": "r²SCAN", "program": "dft", "energy_above_hull_meV_per_atom": 0, "magnetic_order": "none"}, "notes_on_the_results": {"notes": ["Every transition is moved up by 0.40 eV, which makes the least direct gap 2.45 eV, as in HSE06. The band gap in HSE06 is 2.33 eV, and without phonons nothing is absorbed between the two.", "The transition across r²SCAN's least direct gap, at Γ, is weak: its Kane energy 2|p|²/m is 0.01 eV, as a mean over polarisations. That is summed over the 2 transitions within about 0.03 eV of the lowest. The first transition at that point whose mean Kane energy is 1 eV or more lies 0.20 eV higher.", "Some polarisation reaches 1 per μm at 2.65 eV, and at 2.85 eV all of them do, a spread of 0.20 eV. The first polarisation lies at 8° from c and the last nearly perpendicular to the bc plane, 87° apart.", "Up to 9 eV, the mean ε₂, smoothed, has a peak of 9.3 at 6.4 eV.", "The mean index rises by 0.2116 from 656 to 486 nm, for an Abbe number of 8.0, which doesn't count, since the crystal absorbs at or near those wavelengths.", "Sunlight (AM1.5G) offers 8.4 mA/cm² above the band gap of 2.33 eV, of which a film 500 nm thick on a mirror, with no reflection at its front, absorbs 4.1 by direct transitions. With only the radiative loss of a perfect absorber with that gap, a film's efficiency would be 7.6%."]}, "run_times": {"this_property": ["HSE06 single point with band energies (14 atoms, 36 k-points, bands at 4 k-points): 32 s on 16 vCPUs (AMD EPYC).", "r²SCAN single point with independent-particle optics, 2 runs (14 atoms, 60 k-points): 16 s (1 k-point for the optics, 25 empty bands) and 8.9 min (63 empty bands) on 4 vCPUs (AMD EPYC).", "Together these used 45 vCPU-minutes."]}}